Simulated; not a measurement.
{"formula": "Sc3MnAl3Si2", "space_group": "P-62m", "property": "magnetic moments under pressure", "method": {"name": "r²SCAN, from cells of slightly less and more volume with the shape and atoms relaxed, at 0 K", "program": "dft", "known_error": "In our tests of r²SCAN on three strongly magnetic metals, the net moment's fall with pressure was within 12% of the measured one in two of them, but three times too small in YFe₂, and in 29 crystals whose d ln m/d ln V was 1 or more, another meta-GGA found no magnetic order in half, and typically differed by a factor of two in the rest."}, "notes": ["The remaining notes are on the crystal's structure and ground state.", "r²SCAN can give a metal moments that are too large, or that the real one lacks, and can choose the wrong order."], "values": {"log_moment_slope_with_log_volume": 1.08, "hydrostatic_bulk_modulus_GPa": 102}, "structure": {"cell": {"a": 6.634, "c": 4.022}, "sites": [["Sc", "3f", 0.4191, 0, 0], ["Mn", "1a", 0, 0, 0], ["Al", "3g", 0.758, 0, 0.5], ["Si", "2d", "1/3", "2/3", 0.5]], "relaxed_in": "r²SCAN", "starting_structure": "a calculated one from the Open Quantum Materials Database"}, "ground_state": {"method": "r²SCAN", "program": "dft", "energy_above_hull_meV_per_atom": 0, "magnetic_order": "antiferromagnetic"}, "notes_on_the_results": {"notes": ["With 2% less and more volume (steps of 0.02 in ln V), and the shape and atoms relaxed, in the same magnetic order, the pressure changes by +2.12 and −1.96 GPa, which is a bulk modulus of 102 GPa. Each 1% of volume changes a by 0.35% and c by 0.30%.", "The integral of the spin density's size, which is 0.45 μB per atom, changes by −2.17% when squeezed and by +2.15% when stretched, so d ln m/d ln V is 1.08."]}, "run_times": {"this_property": ["r²SCAN relaxation in a fixed cell, 7 runs (18 atoms, 384 k-points, spin-polarised): from 19 s (1 step) to 36 s (3 steps) on 16 vCPUs (AMD EPYC), summing to 3.1 min."]}}